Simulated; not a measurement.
{"formula": "RbK3Na2I6", "space_group": "C2/m", "property": "orbital make-up of the electronic states", "method": {"name": "r²SCAN+rVV10, with Löwdin's projections of the states", "program": "our DFT code", "known_error": "In our tests on 61 crystals, our DFT code and VASP agreed within 0.05 eV on a centre and 1 point on a share nine times in ten, but another choice of orbitals often changes a share by 10 to 60% of itself, and typically moves a centre by 0.1 eV, or by 0.3 for an early metal's d and 0.7 for a metal's p."}, "notes": ["Our DFT code projects the states on free atoms' orbitals, made orthogonal by Löwdin's method, and our own script averages over energy, so counts and shares are approximate.", "A shell's centre is the mean energy of the middle 80% of its filled states, over all its element's atoms, and its marks are the means around their 10% and 90% points. Its count includes its share of the bonds, so a formally empty shell has one too.", "Energies are from the valence-band top, and states are counted down to −17 eV. A shell may have gaps between its marks, so its centre is a mean and needn't be a level. Weight in a distant band can pull a mark far out, and the centre too.", "The shares of the highest filled and the lowest empty state are means over any states that are degenerate with them. Those within 0.3 eV can differ, since a flatter band nearby can outweigh that state.", "These states are calculated without spin–orbit coupling, which would split I 5p and Rb 4p.", "The remaining notes are on the crystal's structure and ground state.", "The gap of a halide in r²SCAN+rVV10 is typically 25 to 35% too narrow, by our tests.", "With spin–orbit coupling a gap in r²SCAN+rVV10 is usually too narrow, so it needn't be nearer the real one than the gap without."], "caution": "Some of these results are doubtful; see the notes after them.", "structure": {"cell": {"a": 21.13, "b": 4.844, "c": 9.767, "beta": 103.3}, "sites": [["Rb", "2a", 0, 0, 0], ["K", "2c", 0, 0, 0.5], ["K", "4i", 0.3372, 0, 0.1688], ["Na", "4i", 0.3291, 0, 0.66], ["I", "4i", 0.1713, 0, 0.1038], ["I", "4i", 0.1714, 0, 0.5713], ["I", "4i", 0.4905, 0, 0.736]], "relaxed_in": "r²SCAN+rVV10", "starting_structure": "a calculated one from the Alexandria database"}, "values": {"filled_shells": {"Rb 4p": {"electrons_per_atom": 6.0, "centre_eV": -9.33, "lower_mark_eV": -9.6, "upper_mark_eV": -9.3}, "K 3p": {"electrons_per_atom": 6.0, "centre_eV": -12.38, "lower_mark_eV": -12.5, "upper_mark_eV": -12.2}, "I 5p": {"electrons_per_atom": 5.7, "centre_eV": -0.68, "lower_mark_eV": -1.3, "upper_mark_eV": -0.2}}, "shares_within_0.3_eV_of_the_valence_band_top_percent": {"I 5p": 99, "the rest": 1}, "shares_within_0.3_eV_of_the_conduction_band_bottom_percent": {"I 5p": 3, "the rest": 97}, "shares_of_the_highest_filled_state_percent": {"I 5p": 99, "the rest": 1}, "shares_of_the_lowest_empty_state_percent": {"the rest": 100}}, "ground_state": {"method": "r²SCAN+rVV10", "program": "our DFT code", "energy_above_hull_meV_per_atom": 21, "magnetic_order": "none"}, "notes_on_the_results": {"notes": ["The highest energy at which Rb 4p holds most of the states is −9.19 eV, and the next band begins 7.50 eV above that. The highest energy at which K 3p holds most of the states is −12.19 eV, and the next band begins 1.10 eV above that.", "The rest of the states lies in shells that aren't named, such as most elements' outer s, or in no orbital, as between the atoms. At the conduction-band bottom it is so large that the named shells are a poor description. Most metals' empty p shells aren't projected on, so their neighbours' counts and shares take in part of that weight."]}, "run_times": {"this_property": ["Our DFT code, r²SCAN+rVV10 single point with density of states (12 atoms, 108 k-points, 864-point k-mesh for the density of states): 49 s on 16 vCPUs (AMD EPYC)."]}}